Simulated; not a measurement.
{"formula": "Sr3Fe3N5", "space_group": "P-1", "property": "refractive index and optical absorption", "method": {"name": "r²SCAN by independent particles, moved to HSE06's gap, without excitons, local fields, phonons or spin–orbit coupling", "program": "dft", "known_error": "We have no test on magnets, and in our tests on 54 other crystals with direct gaps over 1.2 eV, it missed the refractive index measured below the gap by 3% on average."}, "notes": ["HSE06 can open a false gap in a magnetic chalcogenide, pnictide or intermetallic compound of V, Cr, Fe, Co or Ni that is really a metal, or make a real gap far too wide: in one of our tests three times the measured one.", "The onsets share the error of HSE06's gap. In our tests on 44 magnetic insulators of 3d metals, HSE06 missed the measured gap, mostly an edge of absorption, by 0.7 eV on average, and was usually too wide.", "Coordinates of k are in the reciprocal axes of the conventional cell.", "The remaining notes are on the crystal's structure and ground state.", "r²SCAN can choose the wrong magnetic order, or give one to a crystal that really has none."], "caution": "Some of these results are doubtful; see the notes after them.", "values": {"refractive_index_at_long_wavelengths": 2.78, "electronic_permittivity": 7.75, "refractive_index_at_589_nm": 3.38, "refractive_index_at_589_nm_by_polarisation": {"at 24° from b": 3.14, "at 40° from a": 3.4, "at 17° from c": 3.59}, "birefringence_at_long_wavelengths": 0.215, "birefringence_at_589_nm": 0.452, "abbe_number": null, "onset_of_direct_absorption_at_1_per_μm_eV": 2.12, "onset_above_band_gap_eV": 0.02, "onset_of_direct_absorption_at_10_per_μm_eV": 2.4, "direct_absorption_at_589_nm_per_μm": 0, "efficiency_of_an_ideal_solar_cell_0.5_μm_thick_by_direct_absorption_percent": 19.7}, "structure": {"cell": {"a": 5.724, "b": 7.235, "c": 8.735, "alpha": 108.83, "beta": 104.74, "gamma": 94.99}, "sites": [["Sr", "2i", 0.1593, 0.179, 0.2074], ["Sr", "2i", 0.1667, 0.3665, 0.8774], ["Sr", "2i", 0.3041, 0.9153, 0.6092], ["Fe", "2i", 0.1887, 0.4586, 0.575], ["Fe", "2i", 0.4077, 0.6237, 0.2972], ["Fe", "2i", 0.411, 0.8269, 0.9779], ["N", "2i", 0.1273, 0.5598, 0.3819], ["N", "2i", 0.2584, 0.0301, 0.9119], ["N", "2i", 0.3042, 0.2124, 0.521], ["N", "2i", 0.2997, 0.7251, 0.1246], ["N", "2i", 0.4342, 0.6136, 0.7778]], "relaxed_in": "r²SCAN", "starting_structure": "a calculated one from the Materials Project"}, "ground_state": {"method": "r²SCAN", "program": "dft", "energy_above_hull_meV_per_atom": 0, "magnetic_order": "antiferromagnetic"}, "notes_on_the_results": {"notes": ["Every transition is moved up by 1.22 eV, which makes the least direct gap 2.11 eV, as in HSE06. That is also its band gap.", "The transition across r²SCAN's least direct gap, at the zone-boundary point k = (0.5, 0.5, −0.5), is weak: its Kane energy 2|p|²/m is 0.04 eV, as a mean over polarisations. No transition at that point up to 3.0 eV higher has a mean Kane energy of 1 eV.", "Some polarisation reaches 1 per μm at 2.11 eV, and at 2.24 eV all of them do, a spread of 0.14 eV. The first polarisation lies at 44° from c and the last at 14° from b, 65° apart.", "Up to 9 eV, the mean ε₂, smoothed, has peaks of 8.7 at 3.0 eV and 8.8 at 3.9 eV.", "The mean index rises by 0.5040 from 656 to 486 nm, for an Abbe number of 4.7, which doesn't count, since the crystal absorbs at or near those wavelengths.", "Sunlight (AM1.5G) offers 12.4 mA/cm² above the band gap of 2.11 eV, of which a film 500 nm thick on a mirror, with no reflection at its front, absorbs 11.9. With only the radiative loss of a perfect absorber with that gap, a film's efficiency would be 19.7%. That is as uncertain as the absorption near the edge.", "The shift exceeds the gap that it corrects, so the strength of the absorption near the edge is uncertain. Where that absorption is strong, the index is uncertain too, even at long wavelengths. In a magnet one shift for all transitions is crude, and those within an ion's own shell, which colour many such crystals, are missing.", "The remaining notes are on the crystal's structure and ground state.", "Without a U, the gap in r²SCAN of a compound with moments on an open d shell can be several times too narrow."]}, "run_times": {"this_property": ["HSE06 single point with band energies (22 atoms, 36 k-points, bands at 7 k-points, spin-polarised): 3.0 min on 16 vCPUs (AMD EPYC).", "r²SCAN single point with independent-particle optics, 2 runs (22 atoms, 140 k-points, spin-polarised): 3.3 min (1 k-point for the optics, 89 empty bands) and 22 min (129 empty bands) on 16 vCPUs (AMD EPYC).", "Together these used 7.6 vCPU-hours."]}}